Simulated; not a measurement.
{"material": "BiAlO₃/La₀.₅Bi₀.₅GaO₃ on BiAlO₃(001)", "family": "junctions of perovskite oxides", "design": {"substrate": "BiAlO3", "face": "001", "first": "BiAlO3", "second": "La0.5Bi0.5GaO3"}, "junction": "BiAlO₃/La₀.₅Bi₀.₅GaO₃ on BiAlO₃(001)", "structure": "perovskite", "substrate": "BiAlO₃", "face": "(001)", "method": {"program": "dft", "version": "0.2.0 for most permittivities and relaxations of superlattices", "settings": "PAW at 520 eV. Each layer is relaxed in r²SCAN as a strained bulk crystal. Its band edges are those of a dielectric-dependent hybrid, which is PBE0 with its share of exact exchange set once to the inverse of the layer's electronic permittivity in r²SCAN. r²SCAN adds the shifts from a finer k-mesh and from spin–orbit coupling. The potentials at the atoms of an r²SCAN superlattice line up the two layers, whose middles are held while the interfaces relax, and the barriers are the mean of its two interfaces'."}, "check_against_measurements": {"summary": "The barrier for holes was compared with five measured junctions (Schafranek et al., 2011; Treske et al., 2015; Baniecki et al., 2017; Kim et al., 2019; Hoffmann et al., 2026), which are too few for a verdict. Two of the five are photoemission values that their authors think 0.3 and 0.4 eV too small, and two more junctions were left out since laboratories disagree. Its mean error was 0.58 eV in a value, more than the measured values' mean size of 0.34 eV, and 0.43 eV in a change between two junctions, which beats predicting no change (0.73 eV) only through one of the five. Two barriers calculated as 1.1 eV were measured as 0.16 and 0.30 eV, and one calculated as −0.54 eV as 0.15 eV. HSE06, which hadn't been chosen beforehand, did better on the same five, with 0.37 eV in a value and 0.16 eV in a change. The barrier for electrons did worse than predicting no change, with a mean error of 1.2 eV on six junctions, whose values were derived from valence offsets and gaps, or from tunnelling fits that their authors call underestimates (Kim et al., 2017 and 2019; Cho et al., 2021). Alloys and the gaps are unchecked.", "properties": {"barrier for holes": {"bar": "missed, with too few cases, an error in a change of 0.43 eV, against a bar of 0.35 and 0.73 for predicting no change, and an error in a value of 0.58 eV, against a bar of 0.17", "least_change_taken_as_resolved": "0.75 eV"}}, "failed": {"barrier for electrons": "an error in a change of 0.83 eV, against a bar of 0.13 and 0.27 for predicting no change"}}, "warnings": "An alloy is one small ordered cell, the interfaces are undoped, and the atoms don't vibrate. Whether a layer could be grown, or would relax its strain, separate or take another structure, is untested. Each bulk layer keeps a centre of inversion, so a ferroelectric is calculated unpolarised. The superlattice's free planes can polarise. In five junctions with a titanate, barring their moves in the plane changed the r²SCAN line-up by up to 0.05 eV. Relaxed in the DFT code's r²SCAN, eleven alloys' lattice constants lay from 0.1% below to 0.8% above the interpolated ones, so an alloy's strains can be out by that much. Two B cations in equal amounts are in rock-salt order, whose gap may be far from a random alloy's. The layers share an AO plane at one interface and a BO₂ plane at the other, and the barriers are the mean of the two. Those planes leave no charge even where the cations' valences differ, so any electron gas is left out.", "definitions": "The barrier for electrons is the second layer's conduction edge less the first's, and that for holes is the first's valence edge less the second's. Of the four methods, the last is the result, and the only one that the check against measurements speaks of. The substrate only sets the lattice in the plane. Strain is positive under tension, against a lattice that in an alloy is interpolated linearly between calculated ones.", "barriers_from_the_first_layer_into_the_second_eV": {"r²SCAN": {"electrons": 0.456, "holes": 0.299}, "HSE06": {"electrons": 0.593, "holes": 0.294}, "dielectric-dependent hybrid": {"electrons": 0.631, "holes": 0.41}, "that hybrid with spin–orbit coupling": {"electrons": 0.517, "holes": 0.383}}, "calculated_alignment": "straddling (type I)", "layers": [{"material": "BiAlO₃", "is_an_ordered_model_of_an_alloy": false, "strains_along_the_cell_vectors_in_the_plane_percent": [0.0, 0.0], "principal_strains_in_the_plane_percent": [0.0, 0.0], "strain_along_the_growth_percent": -0.19, "mean_bonds_A": {"Al–O": 1.921}, "mean_B_O_B_angles_degrees": {"in the plane": 159.6, "across the plane": 159.1}, "electronic_permittivity_r2scan": 6.09, "share_of_exact_exchange": 0.164, "orbitals_of_the_edges_r2scan": {"valence": {"O 2s": 0.009, "O 2p": 0.839, "Bi 6s": 0.131, "Bi 6p": 0.014}, "conduction": {"O 2s": 0.128, "O 2p": 0.141, "Al 3s": 0.007, "Bi 6p": 0.723}}, "gap_eV": {"r²SCAN": 2.832, "HSE06": 3.427, "dielectric-dependent hybrid": 3.518, "that hybrid with spin–orbit coupling": 2.973}, "structure_before_relaxing_A": {"symbols": ["O", "O", "O", "O", "O", "O", "O", "O", "O", "O", "O", "O", "Al", "Al", "Al", "Al", "Bi", "Bi", "Bi", "Bi"], "cell": [[5.35, 0.0, 0.0], [0.0, 5.35, 0.0], [0.0, 0.0, 7.565]], "positions": [[1.20375, 1.47125, -0.189151], [3.87875, 1.20375, 0.189151], [1.47125, 4.14625, -0.189151], [4.14625, 3.87875, 0.189151], [0.267463, 0.0, 1.89125], [2.407537, 2.675, 1.89125], [1.20375, 1.47125, 3.971651], [3.87875, 1.20375, 3.593349], [1.47125, 4.14625, 3.971651], [4.14625, 3.87875, 3.593349], [-0.267463, 0.0, 5.67375], [2.942463, 2.675, 5.67375], [0.0, 0.0, 0.0], [2.675, 2.675, 0.0], [0.0, 0.0, 3.7825], [2.675, 2.675, 3.7825], [2.675, 0.0, 1.89125], [0.0, 2.675, 1.89125], [2.675, 0.0, 5.67375], [0.0, 2.675, 5.67375]]}, "structure_after_relaxing_A": {"symbols": ["O", "O", "O", "O", "O", "O", "O", "O", "O", "O", "O", "O", "Al", "Al", "Al", "Al", "Bi", "Bi", "Bi", "Bi"], "cell": [[5.35, 0.0, 0.0], [0.0, 5.35, 0.0], [0.0, 0.0, 7.550811]], "positions": [[1.175559, 1.497619, 7.298519], [3.850559, 1.177381, 0.252291], [1.499441, 4.172619, 7.298519], [4.174441, 3.852381, 0.252291], [0.338958, 0.077203, 1.887703], [2.336042, 2.752203, 1.887703], [1.175559, 1.497619, 4.027697], [3.850559, 1.177381, 3.523114], [1.499441, 4.172619, 4.027697], [4.174441, 3.852381, 3.523114], [5.011042, -0.077203, 5.663108], [3.013958, 2.597797, 5.663108], [0.0, 0.0, 0.0], [2.675, 2.675, 0.0], [0.0, 0.0, 3.775405], [2.675, 2.675, 3.775405], [2.707446, -0.194216, 1.887703], [-0.032446, 2.480784, 1.887703], [2.642554, 0.194216, 5.663108], [0.032446, 2.869216, 5.663108]]}}, {"material": "La₀.₅Bi₀.₅GaO₃", "is_an_ordered_model_of_an_alloy": true, "strains_along_the_cell_vectors_in_the_plane_percent": [-2.67, -2.67], "principal_strains_in_the_plane_percent": [-2.67, -2.67], "strain_along_the_growth_percent": 3.27, "mean_bonds_A": {"Ga–O": 1.975}, "mean_B_O_B_angles_degrees": {"in the plane": 154.0, "across the plane": 159.1}, "electronic_permittivity_r2scan": 5.35, "share_of_exact_exchange": 0.187, "orbitals_of_the_edges_r2scan": {"valence": {"O 2p": 0.83, "La 4f": 0.007, "Bi 6s": 0.143}, "conduction": {"O 2s": 0.061, "O 2p": 0.134, "Ga 4p": 0.018, "La 5d": 0.039, "La 4f": 0.086, "Bi 6p": 0.656}}, "gap_eV": {"r²SCAN": 3.587, "HSE06": 4.315, "dielectric-dependent hybrid": 4.559, "that hybrid with spin–orbit coupling": 3.873}, "structure_before_relaxing_A": {"symbols": ["O", "O", "O", "O", "O", "O", "O", "O", "O", "O", "O", "O", "Ga", "Ga", "Ga", "Ga", "La", "Bi", "La", "Bi"], "cell": [[5.35, 0.0, 0.0], [0.0, 5.35, 0.0], [0.0, 0.0, 7.901467]], "positions": [[1.20375, 1.47125, -0.197535], [3.87875, 1.20375, 0.197535], [1.47125, 4.14625, -0.197535], [4.14625, 3.87875, 0.197535], [0.267502, 0.0, 1.975367], [2.407498, 2.675, 1.975367], [1.20375, 1.47125, 4.148268], [3.87875, 1.20375, 3.753198], [1.47125, 4.14625, 4.148268], [4.14625, 3.87875, 3.753198], [-0.267502, 0.0, 5.9261], [2.942502, 2.675, 5.9261], [0.0, 0.0, 0.0], [2.675, 2.675, 0.0], [0.0, 0.0, 3.950733], [2.675, 2.675, 3.950733], [2.675, 0.0, 1.975367], [0.0, 2.675, 1.975367], [2.675, 0.0, 5.9261], [0.0, 2.675, 5.9261]]}, "structure_after_relaxing_A": {"symbols": ["O", "O", "O", "O", "O", "O", "O", "O", "O", "O", "O", "O", "Ga", "Ga", "Ga", "Ga", "La", "Bi", "La", "Bi"], "cell": [[5.35, 0.0, 0.0], [0.0, 5.35, 0.0], [0.0, 0.0, 8.028216]], "positions": [[1.100165, 1.572865, 7.704575], [3.76325, 1.095603, 0.217673], [1.58675, 4.254397, 7.810543], [4.249835, 3.777135, 0.32364], [0.314774, 0.125607, 2.007054], [2.274873, 2.665836, 2.007054], [1.100165, 1.572865, 4.337748], [3.76325, 1.095603, 3.796435], [1.58675, 4.254397, 4.23178], [4.249835, 3.777135, 3.690467], [5.035226, -0.125607, 6.021162], [3.075127, 2.684164, 6.021162], [-0.0, 0.0, -0.0], [2.675, 2.675, -0.0], [-0.0, 0.0, 4.014108], [2.675, 2.675, 4.014108], [2.735996, -0.151163, 2.007054], [0.003388, 2.488726, 2.007054], [2.614004, 0.151163, 6.021162], [-0.003388, 2.861274, 6.021162]]}}], "superlattice": {"thicknesses_A": {"BiAlO₃": 20.8, "La₀.₅Bi₀.₅GaO₃": 26.1}, "atoms_held": [1, 3, 6, 8, 11, 14, 17, 20, 23, 26, 29, 31, 34, 36, 39, 42, 45, 48, 51, 53, 56, 59, 63, 66, 70, 73, 76, 79, 82, 85, 89, 92, 95, 98, 102, 105, 108, 111, 115, 118], "structure_before_relaxing_A": {"symbols": ["O", "O", "O", "O", "O", "O", "O", "O", "O", "O", "O", "O", "O", "O", "O", "O", "O", "O", "O", "O", "O", "O", "O", "O", "O", "O", "O", "O", "O", "O", "O", "O", "O", "Al", "Al", "Al", "Al", "Al", "Al", "Al", "Al", "Al", "Al", "Al", "Bi", "Bi", "Bi", "Bi", "Bi", "Bi", "Bi", "Bi", "Bi", "Bi", "Bi", "O", "O", "O", "O", "O", "O", "O", "O", "O", "O", "O", "O", "O", "O", "O", "O", "O", "O", "O", "O", "O", "O", "O", "O", "O", "O", "O", "O", "O", "O", "O", "O", "O", "O", "O", "O", "O", "O", "O", "Ga", "Ga", "Ga", "Ga", "Ga", "Ga", "Ga", "Ga", "Ga", "Ga", "Ga", "Ga", "Ga", "La", "La", "La", "Bi", "Bi", "Bi", "La", "La", "La", "La", "Bi", "Bi", "Bi"], "cell": [[5.35, 0.0, 0.0], [0.0, 5.35, 0.0], [0.0, 0.0, 46.856432]], "positions": [[1.175559, 1.497619, 46.60414], [1.175559, 1.497619, 7.298519], [1.175559, 1.497619, 14.84933], [3.850559, 1.177381, 7.803102], [3.850559, 1.177381, 15.353913], [1.499441, 4.172619, 46.60414], [1.499441, 4.172619, 7.298519], [1.499441, 4.172619, 14.84933], [4.174441, 3.852381, 7.803102], [4.174441, 3.852381, 15.353913], [0.338958, 0.077203, 1.887703], [0.338958, 0.077203, 9.438514], [0.338958, 0.077203, 16.989325], [2.336042, 2.752203, 1.887703], [2.336042, 2.752203, 9.438514], [2.336042, 2.752203, 16.989325], [1.175559, 1.497619, 4.027697], [1.175559, 1.497619, 11.578508], [1.175559, 1.497619, 19.129319], [3.850559, 1.177381, 3.523114], [3.850559, 1.177381, 11.073925], [3.850559, 1.177381, 18.624736], [1.499441, 4.172619, 4.027697], [1.499441, 4.172619, 11.578508], [1.499441, 4.172619, 19.129319], [4.174441, 3.852381, 3.523114], [4.174441, 3.852381, 11.073925], [4.174441, 3.852381, 18.624736], [5.011042, 5.272797, 5.663108], [5.011042, 5.272797, 13.213919], [3.013958, 2.597797, 5.663108], [3.013958, 2.597797, 13.213919], [3.013958, 2.597797, 20.76473], [-0.0, -0.0, 0.0], [-0.0, -0.0, 7.550811], [-0.0, -0.0, 15.101622], [2.675, 2.675, 7.550811], [2.675, 2.675, 15.101622], [-0.0, -0.0, 3.775405], [-0.0, -0.0, 11.326216], [-0.0, -0.0, 18.877027], [2.675, 2.675, 3.775405], [2.675, 2.675, 11.326216], [2.675, 2.675, 18.877027], [2.707446, 5.155784, 1.887703], [2.707446, 5.155784, 9.438514], [2.707446, 5.155784, 16.989325], [5.317554, 2.480784, 1.887703], [5.317554, 2.480784, 9.438514], [5.317554, 2.480784, 16.989325], [2.642554, 0.194216, 5.663108], [2.642554, 0.194216, 13.213919], [0.032446, 2.869216, 5.663108], [0.032446, 2.869216, 13.213919], [0.032446, 2.869216, 20.76473], [1.100165, 1.572865, 22.448143], [1.100165, 1.572865, 30.476359], [1.100165, 1.572865, 38.504575], [3.76325, 1.095603, 22.989457], [3.76325, 1.095603, 31.017673], [3.76325, 1.095603, 39.045889], [3.76325, 1.095603, 0.217673], [1.58675, 4.254397, 22.554111], [1.58675, 4.254397, 30.582327], [1.58675, 4.254397, 38.610543], [4.249835, 3.777135, 23.095424], [4.249835, 3.777135, 31.12364], [4.249835, 3.777135, 39.151856], [4.249835, 3.777135, 0.32364], [0.314774, 0.125607, 24.778838], [0.314774, 0.125607, 32.807054], [0.314774, 0.125607, 40.83527], [2.274873, 2.665836, 24.778838], [2.274873, 2.665836, 32.807054], [2.274873, 2.665836, 40.83527], [1.100165, 1.572865, 27.109532], [1.100165, 1.572865, 35.137748], [1.100165, 1.572865, 43.165964], [3.76325, 1.095603, 26.568219], [3.76325, 1.095603, 34.596435], [3.76325, 1.095603, 42.624651], [1.58675, 4.254397, 27.003564], [1.58675, 4.254397, 35.03178], [1.58675, 4.254397, 43.059996], [4.249835, 3.777135, 26.462251], [4.249835, 3.777135, 34.490467], [4.249835, 3.777135, 42.518683], [5.035226, 5.224393, 20.76473], [5.035226, 5.224393, 28.792946], [5.035226, 5.224393, 36.821162], [5.035226, 5.224393, 44.849378], [3.075127, 2.684164, 28.792946], [3.075127, 2.684164, 36.821162], [3.075127, 2.684164, 44.849378], [-0.0, -0.0, 22.771784], [-0.0, -0.0, 30.8], [-0.0, -0.0, 38.828216], [2.675, 2.675, 22.771784], [2.675, 2.675, 30.8], [2.675, 2.675, 38.828216], [2.675, 2.675, 0.0], [-0.0, -0.0, 26.785892], [-0.0, -0.0, 34.814108], [-0.0, -0.0, 42.842324], [2.675, 2.675, 26.785892], [2.675, 2.675, 34.814108], [2.675, 2.675, 42.842324], [2.735996, 5.198837, 24.778838], [2.735996, 5.198837, 32.807054], [2.735996, 5.198837, 40.83527], [0.003388, 2.488726, 24.778838], [0.003388, 2.488726, 32.807054], [0.003388, 2.488726, 40.83527], [2.614004, 0.151163, 20.76473], [2.614004, 0.151163, 28.792946], [2.614004, 0.151163, 36.821162], [2.614004, 0.151163, 44.849378], [5.346612, 2.861274, 28.792946], [5.346612, 2.861274, 36.821162], [5.346612, 2.861274, 44.849378]]}, "structure_after_relaxing_A": {"symbols": ["O", "O", "O", "O", "O", "O", "O", "O", "O", "O", "O", "O", "O", "O", "O", "O", "O", "O", "O", "O", "O", "O", "O", "O", "O", "O", "O", "O", "O", "O", "O", "O", "O", "Al", "Al", "Al", "Al", "Al", "Al", "Al", "Al", "Al", "Al", "Al", "Bi", "Bi", "Bi", "Bi", "Bi", "Bi", "Bi", "Bi", "Bi", "Bi", "Bi", "O", "O", "O", "O", "O", "O", "O", "O", "O", "O", "O", "O", "O", "O", "O", "O", "O", "O", "O", "O", "O", "O", "O", "O", "O", "O", "O", "O", "O", "O", "O", "O", "O", "O", "O", "O", "O", "O", "O", "Ga", "Ga", "Ga", "Ga", "Ga", "Ga", "Ga", "Ga", "Ga", "Ga", "Ga", "Ga", "Ga", "La", "La", "La", "Bi", "Bi", "Bi", "La", "La", "La", "La", "Bi", "Bi", "Bi"], "cell": [[5.35, 0.0, 0.0], [0.0, 5.35, 0.0], [0.0, 0.0, 46.856432]], "positions": [[1.102382, 1.520471, 46.509881], [1.175559, 1.497619, 7.298519], [1.174853, 1.500646, 14.84363], [3.850559, 1.177381, 7.803102], [3.853681, 1.18081, 15.348837], [1.520848, 4.241383, 46.587315], [1.499441, 4.172619, 7.298519], [1.50112, 4.176513, 14.853305], [4.174441, 3.852381, 7.803102], [4.171603, 3.858505, 15.357508], [0.35351, 0.094574, 1.870609], [0.338958, 0.077203, 9.438514], [0.332311, 0.096214, 16.982951], [2.315117, 2.737166, 1.910523], [2.336042, 2.752203, 9.438514], [2.340468, 2.736907, 16.978679], [1.171222, 1.498426, 4.034989], [1.175559, 1.497619, 11.578508], [1.188802, 1.484833, 19.14408], [3.841697, 1.165844, 3.520912], [3.850559, 1.177381, 11.073925], [3.870275, 1.202203, 18.637766], [1.506786, 4.178476, 4.026065], [1.499441, 4.172619, 11.578508], [1.467908, 4.146348, 19.087865], [4.18958, 3.842807, 3.514157], [4.174441, 3.852381, 11.073925], [4.131658, 3.891767, 18.627387], [5.010823, 5.27024, 5.660528], [5.011042, 5.272797, 13.213919], [3.014536, 2.602402, 5.661417], [3.013958, 2.597797, 13.213919], [3.030721, 2.671809, 20.765025], [0.006718, -0.002261, -0.040864], [0.0, 0.0, 7.550811], [0.00144, 0.005665, 15.098458], [2.675, 2.675, 7.550811], [2.674537, 2.675865, 15.099848], [-0.000509, 0.00399, 3.774195], [0.0, 0.0, 11.326216], [0.007372, -0.004249, 18.86354], [2.68008, 2.67567, 3.78603], [2.675, 2.675, 11.326216], [2.65898, 2.67436, 18.860218], [2.701609, 5.167162, 1.877543], [2.707446, 5.155784, 9.438514], [2.718924, 5.157268, 16.979336], [5.325095, 2.487727, 1.864858], [5.317554, 2.480784, 9.438514], [5.316882, 2.481115, 17.0013], [2.640031, 0.191477, 5.660564], [2.642554, 0.194216, 13.213919], [0.03477, 2.869512, 5.660641], [0.032446, 2.869216, 13.213919], [0.003261, 2.846544, 20.791138], [1.093307, 1.572408, 22.488834], [1.100165, 1.572865, 30.476359], [1.098516, 1.575564, 38.511596], [3.755258, 1.082757, 22.983406], [3.76325, 1.095603, 31.017673], [3.760909, 1.093187, 39.044664], [3.833357, 1.108994, 0.201791], [1.57538, 4.241538, 22.565019], [1.58675, 4.254397, 30.582327], [1.589094, 4.256654, 38.612826], [4.247167, 3.770858, 23.072126], [4.249835, 3.777135, 31.12364], [4.252021, 3.775442, 39.151195], [4.243804, 3.837631, 0.201732], [0.306827, 0.122404, 24.78263], [0.314774, 0.125607, 32.807054], [0.310591, 0.127076, 40.835744], [2.28388, 2.661829, 24.783861], [2.274873, 2.665836, 32.807054], [2.280149, 2.667685, 40.836097], [1.098018, 1.572062, 27.101973], [1.100165, 1.572865, 35.137748], [1.100058, 1.571472, 43.147935], [3.758891, 1.087107, 26.575447], [3.76325, 1.095603, 34.596435], [3.762743, 1.09282, 42.627022], [1.588421, 4.252936, 27.001826], [1.58675, 4.254397, 35.03178], [1.577933, 4.250333, 43.062919], [4.254226, 3.770321, 26.469916], [4.249835, 3.777135, 34.490467], [4.246626, 3.781409, 42.539922], [5.060523, 5.24591, 20.768439], [5.037219, 5.222769, 28.794443], [5.035226, 5.224393, 36.821162], [5.04758, 5.244243, 44.879766], [3.073028, 2.683455, 28.793987], [3.075127, 2.684164, 36.821162], [3.060467, 2.672907, 44.838105], [-0.00086, -0.00212, 22.770205], [0.0, 0.0, 30.8], [-0.000585, 0.00015, 38.829779], [2.676052, 2.665524, 22.765607], [2.675, 2.675, 30.8], [2.677303, 2.676034, 38.827417], [2.667468, 2.672991, -0.042257], [-0.001877, -0.003771, 26.788594], [0.0, 0.0, 34.814108], [-0.000873, 0.006104, 42.853049], [2.678683, 2.672132, 26.787756], [2.675, 2.675, 34.814108], [2.672868, 2.672461, 42.840636], [2.736359, 5.194321, 24.784747], [2.735996, 5.198837, 32.807054], [2.735432, 5.200339, 40.834725], [0.020046, 2.481716, 24.774609], [0.003388, 2.488726, 32.807054], [0.009849, 2.487854, 40.841091], [2.635731, 0.115486, 20.789319], [2.612608, 0.150179, 28.793699], [2.614004, 0.151163, 36.821162], [2.623827, 0.141261, 44.838546], [5.34477, 2.859714, 28.788984], [5.346612, 2.861274, 36.821162], [5.345737, 2.873367, 44.845348]]}}, "run_times": ["r²SCAN relaxation of a strained layer in the DFT code, 4 runs (20 atoms): 37 to 86 s each on 16 vCPUs (AMD EPYC, Intel Xeon).", "r²SCAN bands and permittivity of a strained layer in the DFT code, 2 runs (20 atoms): 58 to 153 s each on 16 vCPUs (Intel Xeon).", "r²SCAN, HSE06, dielectric-dependent hybrid and spin–orbit levels of a strained layer in the DFT code, 2 runs (20 atoms): 90 to 282 s each on 16 vCPUs (Intel Xeon).", "r²SCAN relaxation of the superlattice (120 atoms): 295 s on 16 vCPUs (Intel Xeon)."]}